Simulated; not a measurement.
{"formula": "YAuO3", "space_group": "P2_1/m", "property": "band gap", "method": {"name": "HSE06, without phonons or spin–orbit coupling, but for the values that name the coupling", "program": "dft", "known_error": "In our one test on a compound with trivalent Cu, Ag or Au, the mixed-valent AgO, HSE06's gap was a few tenths of an eV narrower than the measured one, though it often overstates other metals' gaps between d levels."}, "notes": ["If this gap lies between the filled and the empty d levels of Au, excitations within that shell can absorb light far below it.", "HSE06's band edges were sought on its k-mesh, at points where the ground state's bands lie at or near their edges, and where its own levels pointed to a narrower gap. So a place that symmetry doesn't fix is usually taken from those bands, and is only rough.", "The change that spin–orbit coupling makes to the gap is from HSE06 made self-consistent with it.", "Coordinates of k are in the reciprocal axes of the conventional cell."], "structure": {"cell": {"a": 3.423, "b": 6.778, "c": 5.52, "beta": 91.15}, "sites": [["Y", "2e", 0.2651, 0.25, 0.506], ["Au", "2a", 0, 0, 0], ["O", "2e", 0.8178, 0.25, 0.1636], ["O", "4f", 0.2441, 0.556, 0.3236]], "relaxed_in": "r²SCAN", "starting_structure": "a calculated one from the Alexandria database"}, "values": {"band_gap_eV": 2.67, "gap_type": "indirect", "valence_top_at": "zone-boundary point k = (0, 0, 0.5)", "conduction_bottom_at": "near k = (0.21, 0, −0.5)", "least_direct_gap_eV": 2.75, "least_direct_gap_at": "near k = (0.12, 0, 0.43)", "band_gap_with_spin_orbit_eV": 2.77, "least_direct_gap_with_spin_orbit_eV": 2.86}, "ground_state": {"method": "r²SCAN", "program": "dft", "energy_above_hull_meV_per_atom": 6, "band_gap_eV": 1.46, "band_gap_with_spin_orbit_eV": 1.55, "magnetic_order": "none"}, "notes_on_the_results": {"notes": ["In hindsight, the test on AgO probably shows no error of HSE06's.", "The remaining notes are on the crystal's structure and ground state.", "The crystal lies 6 meV per atom above another structure of this formula, one built by analogy with a form of LaAuO₃, in space group Pbcm."]}, "run_times": {"this_property": ["HSE06 single point with band energies, 2 runs (10 atoms): 9 s (45 k-points, bands at 3 k-points) and 34 s (108 k-points, bands at 5 k-points) on 16 vCPUs.", "HSE06+SOC single point with band energies (10 atoms, 45 k-points, bands at 3 k-points): 58 s on 16 vCPUs (AMD EPYC).", "Together these used 27 vCPU-minutes."]}}